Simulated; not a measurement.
{"formula": "K3Ca2RhO6", "space_group": "C2/m", "property": "band gap", "method": {"name": "HSE06, without phonons or spin–orbit coupling", "program": "dft", "known_error": "In our one test on a magnet of a 4d or 5d metal HSE06's gap was about 2 eV wider than the measured one, and in 44 magnetic insulators of 3d metals it missed by 0.7 eV on average."}, "notes": ["Whether the gap is direct is judged in the zone of the magnetic cell, which is twice as large as the crystal's primitive cell and folds its bands.", "The remaining notes are on the crystal's structure and ground state.", "r²SCAN can choose the wrong magnetic order, or give one to a crystal that really has none."], "caution": "Some of these results are doubtful; see the notes after them.", "values": {"band_gap_eV": 1.69, "gap_type": "indirect, but nearly direct", "least_direct_gap_eV": 1.72}, "structure": {"cell": {"a": 5.758, "b": 10.049, "c": 6.355, "beta": 107.54}, "sites": [["K", "2a", 0, 0, 0], ["K", "4g", 0, 0.3312, 0], ["Ca", "4h", 0, 0.1686, 0.5], ["Rh", "2d", 0, 0.5, 0.5], ["O", "4i", 0.2795, 0, 0.6815], ["O", "8j", 0.2101, 0.3528, 0.6877]], "relaxed_in": "r²SCAN", "starting_structure": "a calculated one from the Alexandria database"}, "ground_state": {"method": "r²SCAN", "program": "dft", "energy_above_hull_meV_per_atom": 5, "band_gap_eV": 0.31, "magnetic_order": "antiferromagnetic"}, "notes_on_the_results": {"notes": ["HSE06 can hold up moments and open a false gap in a compound of a 4d or 5d metal that is really a metal, as many ruthenates and molybdates are.", "The remaining notes are on the crystal's structure and ground state.", "The ground state leaves out spin–orbit coupling, which is strong on Rh, and can change or remove the moments, and with them the order and any gap."]}, "run_times": {"this_property": ["HSE06 single point with band energies (24 atoms, 24 k-points, bands at 9 k-points, spin-polarised): 1.8 min on 16 vCPUs (Intel Xeon)."]}}